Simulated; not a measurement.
{"formula": "K2Dy4Cu4Se9", "space_group": "C2/m", "property": "refractive index and optical absorption", "method": {"name": "r²SCAN by independent particles, moved to HSE06's gap, without excitons, local fields, phonons or spin–orbit coupling", "program": "our DFT code"}, "notes": ["The 4f electrons of Dy are held in the core, so every transition from or to them is missing, and the real crystal can absorb light below these onsets.", "The onsets share the error of HSE06's gap. In our tests on 80 compounds of Cu or Ag, HSE06 missed the measured gap by 0.35 eV on average, and was usually too narrow.", "Coordinates of k are in the reciprocal axes of the conventional cell.", "The remaining notes are on the crystal's structure and ground state.", "Dy is calculated as trivalent, with its 4f electrons held in the core, so their moment and levels are left out. Its PAW file is pslibrary's, regenerated with an added f projector that was set by agreement with VASP.", "r²SCAN puts Cu's and Ag's filled d levels too high, so such a compound's gap is typically 0.6 to 1.1 eV too narrow, and can close."], "caution": "Some of these results are doubtful; see the notes after them.", "values": {"refractive_index_at_long_wavelengths": 2.61, "electronic_permittivity": 6.81, "refractive_index_at_589_nm": 2.89, "refractive_index_at_589_nm_by_polarisation": {"at 18° from a": 2.8, "along b": 2.86, "at 38° from c": 2.99}, "birefringence_at_long_wavelengths": 0.125, "birefringence_at_589_nm": 0.189, "abbe_number": null, "onset_of_direct_absorption_at_1_per_μm_eV": 2.59, "onset_above_band_gap_eV": 1.04, "onset_of_direct_absorption_at_10_per_μm_eV": 2.99, "direct_absorption_at_589_nm_per_μm": 0.58, "efficiency_of_an_ideal_solar_cell_0.5_μm_thick_by_direct_absorption_percent": 10.9}, "structure": {"cell": {"a": 14.223, "b": 4.092, "c": 16.445, "beta": 109.27}, "sites": [["K", "4i", 0.0321, 0, 0.7683], ["Dy", "4i", 0.2329, 0, 0.604], ["Dy", "4i", 0.345, 0, 0.9443], ["Cu", "4i", 0.2408, 0, 0.2286], ["Cu", "4i", 0.4265, 0, 0.5293], ["Se", "2a", 0, 0, 0], ["Se", "4i", 0.1353, 0, 0.4236], ["Se", "4i", 0.3015, 0, 0.1046], ["Se", "4i", 0.3548, 0, 0.7776], ["Se", "4i", 0.3922, 0, 0.3703]], "relaxed_in": "r²SCAN", "starting_structure": "a calculated one from the Materials Project"}, "ground_state": {"method": "r²SCAN", "program": "our DFT code", "energy_above_hull_meV_per_atom": 5, "magnetic_order_without_4f_moments": "none"}, "notes_on_the_results": {"notes": ["Every transition is moved up by 0.69 eV, which makes the least direct gap 1.78 eV, as in HSE06. The band gap in HSE06 is 1.55 eV, and without phonons nothing is absorbed between the two.", "The transition across r²SCAN's least direct gap, at the zone-boundary point k = (1, 0, 0), is forbidden or nearly so: its Kane energy 2|p|²/m is under 0.01 eV. The first transition at that point whose mean Kane energy is 1 eV or more lies 1.46 eV higher.", "Direct absorption that is under 1 per μm, but can still matter in a thick piece, begins at the least direct gap of 1.78 eV.", "Some polarisation reaches 1 per μm at 2.05 eV, and at 2.67 eV all of them do, a spread of 0.63 eV. The first polarisation lies at 38° from a and the last along c, 69° apart. In between, the strongest absorption falls back to 0.88 per μm, at 2.49 eV.", "Up to 9 eV, the mean ε₂, smoothed, has peaks of 8.5 at 4.1 eV and 7.2 at 6.6 eV.", "Light of 589 nm lies above the direct gap, so the index there is the real part of a complex one, which we haven't tested and which can change fast with the wavelength. The mean index rises by 0.2772 from 656 to 486 nm, for an Abbe number of 6.8, which doesn't count, since the crystal absorbs at or near those wavelengths.", "Sunlight (AM1.5G) offers 27.2 mA/cm² above the band gap of 1.55 eV, of which a film 500 nm thick on a mirror, with no reflection at its front, absorbs 9.7 by direct transitions. With only the radiative loss of a perfect absorber with that gap, a film's efficiency would be 10.9%."], "on_the_method": {"known_error": "We have no test with 4f electrons held in the core, and in our tests on 54 other crystals with direct gaps over 1.2 eV, it missed the refractive index measured below the gap by 3% on average."}}, "run_times": {"this_property": ["Our DFT code, HSE06 single point with band energies (19 atoms, 40 k-points, bands at 2 k-points): 7.5 min on 32 vCPUs (AMD EPYC).", "Our DFT code, r²SCAN single point with independent-particle optics, 2 runs (19 atoms, 80 k-points): 41 s (1 k-point for the optics, 48 empty bands) and 12 min (104 empty bands) on 16 vCPUs (AMD EPYC).", "Together these used 7.4 vCPU-hours."]}}